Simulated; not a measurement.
{"formula": "Cs2HgPdF6", "space_group": "I4/mmm", "property": "orbital make-up of the electronic states", "method": {"name": "r²SCAN, with Löwdin's projections of the states", "program": "our DFT code", "known_error": "In our tests on 61 crystals, our DFT code and VASP agreed within 0.05 eV on a centre and 1 point on a share nine times in ten, but another choice of orbitals often changes a share by 10 to 60% of itself, and typically moves a centre by 0.1 eV, or by 0.3 for an early metal's d and 0.7 for a metal's p."}, "notes": ["Our DFT code projects the states on free atoms' orbitals, made orthogonal by Löwdin's method, and our own script averages over energy, so counts and shares are approximate.", "A shell's centre is the mean energy of the middle 80% of its filled states, over all its element's atoms, and its marks are the means around their 10% and 90% points. Its count includes its share of the bonds, so a formally empty shell has one too.", "What a shell has below the lowest energy that is counted, as in the 2s bands of N, O and F, is left out, so its count can be short.", "Energies are from the valence-band top, and states are counted down to −12 eV, or −17 for Cs 5p and Hg 5d. A shell may have gaps between its marks, so its centre is a mean and needn't be a level. Weight in a distant band can pull a mark far out, and the centre too.", "The shares of the highest filled and the lowest empty state are means over any states that are degenerate with them. Those within 0.3 eV can differ, since a flatter band nearby can outweigh that state.", "The rest of the states lies in shells that aren't named, such as most elements' outer s, or in no orbital, as between the atoms. Most metals' empty p shells aren't projected on, so their neighbours' counts and shares take in part of that weight.", "The empty d shell of Cs isn't projected on, so the other atoms' shares take in part of that weight.", "These states are calculated without spin–orbit coupling, which would split Cs 5p and Hg 5d.", "The remaining notes are on the crystal's structure and ground state.", "In our tests on compounds of Rh, Ir, Pd, Pt or Au with oxygen or a halogen, the gap in r²SCAN was typically 30 to 50% narrower than HSE06's, which may itself be too wide."], "structure": {"cell": {"a": 6.319, "c": 9.69}, "sites": [["Cs", "4d", 0, 0.5, 0.25], ["Hg", "2a", 0, 0, 0], ["Pd", "2b", 0, 0, 0.5], ["F", "4e", 0, 0, 0.2108], ["F", "8h", 0.2778, 0.2778, 0]], "relaxed_in": "r²SCAN", "starting_structure": "a calculated one from the Open Quantum Materials Database"}, "values": {"filled_shells": {"Cs 5p": {"electrons_per_atom": 6.0, "centre_eV": -7.26, "lower_mark_eV": -7.6, "upper_mark_eV": -6.1}, "Hg 5d": {"electrons_per_atom": 9.8, "centre_eV": -5.92, "lower_mark_eV": -7.5, "upper_mark_eV": -3.1}, "Pd 4d": {"electrons_per_atom": 8.4, "centre_eV": -1.39, "lower_mark_eV": -5.3, "upper_mark_eV": -0.2}, "F 2p": {"electrons_per_atom": 5.7, "centre_eV": -4.12, "lower_mark_eV": -6.4, "upper_mark_eV": -2.7}}, "shares_within_0.3_eV_of_the_valence_band_top_percent": {"Pd 4d": 76, "F 2p": 11, "Hg 5d": 1, "the rest": 12}, "shares_within_0.3_eV_of_the_conduction_band_bottom_percent": {"Pd 4d": 50, "F 2p": 29, "Hg 5d": 4, "the rest": 17}, "shares_of_the_highest_filled_state_percent": {"Pd 4d": 65, "F 2p": 16, "Hg 5d": 2, "the rest": 17}, "shares_of_the_lowest_empty_state_percent": {"Pd 4d": 42, "F 2p": 28, "Hg 5d": 7, "the rest": 23}}, "ground_state": {"method": "r²SCAN", "program": "our DFT code", "energy_above_hull_meV_per_atom": 12, "magnetic_order": "none"}, "notes_on_the_results": {"notes": ["The highest energy at which Cs 5p holds most of the states is −6.98 eV, with no empty range between that and the next filled states."]}, "run_times": {"this_property": ["Our DFT code, r²SCAN single point with density of states (10 atoms, 5×5×5 k-mesh, 12×12×12 k-mesh for the density of states): 19 s on 16 vCPUs (Intel Xeon)."]}}